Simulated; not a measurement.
{"formula": "LuInO3", "space_group": "P6_3cm", "property": "elastic stiffness", "method": {"name": "r²SCAN, from the stresses under strains of about 1% with the atoms relaxed, at 0 K", "program": "dft", "known_error": "In our tests of r²SCAN on semiconductors and insulators without moments, the bulk modulus was typically 6% from the measured one (167 crystals), and the shear modulus 4%, mostly too high (57)."}, "notes": ["The constants are the independent ones, in Voigt's notation, with x along a and y in the plane of a and b.", "The first three moduli are a polycrystal's, as Hill's means of Reuss's and Voigt's bounds, and they give the sound speeds and the Debye temperature. The hydrostatic bulk modulus is a single crystal's, in the limit of zero pressure. The minimum conductivity is Cahill's estimate of what vibrations alone would carry in the same solid fully disordered, at high temperature, and isn't the crystal's.", "An elastically stable crystal can still have unstable vibrations.", "The remaining notes are on the crystal's structure and ground state.", "The gap of an oxide of Zn, Cd, In or tetravalent Sn in r²SCAN is often half the real one."], "caution": "The crystal's structure or ground state is in some doubt; see the notes after the results.", "values": {"bulk_modulus_GPa": 166, "shear_modulus_GPa": 65.3, "young_modulus_GPa": 173, "poisson_ratio": 0.33, "elastically_stable": true, "elastic_constants_GPa": {"C11": 237, "C12": 129, "C13": 120, "C33": 289, "C44": 73.1}, "density_g_per_cm3": 8.29, "hydrostatic_bulk_modulus_GPa": 166, "bulk_modulus_bounds_GPa": [166, 167], "shear_modulus_bounds_GPa": [64.5, 66.2], "universal_anisotropy_index": 0.14, "bulk_over_shear_modulus": 2.54, "young_moduli_along_x_y_z_GPa": [153, 153, 210], "linear_compressibilities_along_x_y_z_per_TPa": [2.19, 2.19, 1.64], "longitudinal_sound_speed_km_per_s": 5.53, "transverse_sound_speed_km_per_s": 2.81, "mean_sound_speed_km_per_s": 3.15, "debye_temperature_K": 393, "minimum_lattice_thermal_conductivity_W_per_m_K": 1.1}, "measured": ["Measured: density 8.3 g/cm³."], "structure": {"cell": {"a": 6.202, "c": 12.189}, "sites": [["Lu", "2a", 0, 0, 0], ["Lu", "4b", "1/3", "2/3", 0.0359], ["In", "6c", 0.3333, 0, 0.2699], ["O", "2a", 0, 0, 0.3065], ["O", "4b", "1/3", "2/3", 0.2372], ["O", "6c", 0.3027, 0, 0.0972], ["O", "6c", 0.367, 0, 0.4402]], "relaxed_in": "r²SCAN", "starting_structure": "a calculated one from the Alexandria database"}, "ground_state": {"method": "r²SCAN", "program": "dft", "energy_above_hull_meV_per_atom": 33, "magnetic_order": "none"}, "notes_on_the_results": {"notes": ["The remaining notes are on the crystal's structure and ground state.", "Learned potentials relaxed some other structures of this formula and put them higher, and DFT didn't calculate them, so one may still be lower."]}, "run_times": {"this_property": ["r²SCAN relaxation in a fixed cell for the elastic constants, 4 runs (30 atoms, 75 k-points): from 62 s (2 steps) to 4.3 min (5 steps) on 4 vCPUs, summing to 8.5 min.", "r²SCAN relaxation in a fixed cell for the elastic constants (30 atoms, 75 k-points, 5 steps): 1.9 min on 16 vCPUs (Intel Xeon).", "Together these used 64 vCPU-minutes."]}}